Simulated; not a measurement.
{"formula": "C10H8MnN6O4S2", "space_group": "P-1", "property": "electronic permittivity and Born charges", "method": {"name": "HSE06 perturbation theory, with the ions held, on the structure from r²SCAN+rVV10, in its magnetic order", "program": "dft", "known_error": "In our tests of HSE06 on 15 magnetic insulators, beside four in which it gave no value or didn't finish, the electronic permittivity was typically 6% from the measured one, and no crystal's mean error was much over 10%, except in two compounds of Eu, whose values were 20 and 51% too high, but no tested crystal was molecular or hydrogen-bonded or was made of layers or chains."}, "notes": ["The indices and the reflectance, at normal incidence, hold well below the gap and above the vibrations, and the polarisability is by Clausius and Mossotti's relation. A single permittivity is a mean over directions, and the single index and the reflectance follow from the mean electronic permittivity. The principal indices are listed lowest first, and the birefringence is their spread.", "Tensors have x along a and y in the plane of a and b, and a Born tensor is that of the atom at its site's listed position, with a row for each direction of the field. An element's sites are numbered in the structure's order.", "The structure's stability wasn't tested in HSE06.", "The remaining notes are on the crystal's structure and ground state.", "Without a U, the gap in r²SCAN+rVV10 of a compound with moments on an open d shell can be several times too narrow.", "r²SCAN+rVV10 can choose the wrong magnetic order, or give one to a crystal that really has none."], "caution": "Some of these results are doubtful; see the notes after them.", "structure": {"cell": {"a": 6.846, "b": 7.014, "c": 8.114, "alpha": 83.77, "beta": 67.2, "gamma": 75.21}, "sites": [["Mn", "1a", 0, 0, 0], ["C", "2i", 0.1562, 0.304, 0.6821], ["C", "2i", 0.1834, 0.9079, 0.5298], ["C", "2i", 0.1976, 0.0042, 0.3715], ["C", "2i", 0.3528, 0.5405, 0.9197], ["C", "2i", 0.4293, 0.3509, 0.9654], ["O", "2i", 0.0283, 0.177, 0.1865], ["O", "2i", 0.351, 0.8714, 0.9125], ["N", "2i", 0.0144, 0.0947, 0.3412], ["N", "2i", 0.0674, 0.2241, 0.8166], ["N", "2i", 0.4238, 0.6899, 0.9544], ["H", "2i", 0.2355, 0.5807, 0.8557], ["H", "2i", 0.3249, 0.8336, 0.5605], ["H", "2i", 0.3507, 0.0159, 0.266], ["H", "2i", 0.3739, 0.2279, 0.9445], ["S", "2i", 0.2802, 0.4119, 0.5006]], "relaxed_in": "r²SCAN+rVV10", "starting_structure": "a measured one from the Crystallography Open Database"}, "values": {"electronic_permittivity": 3.53, "refractive_index": 1.88, "principal_refractive_indices": [1.725, 1.748, 2.132], "birefringence": 0.407, "reflectance_below_the_gap": 0.093, "electronic_polarisability_Å3_per_formula_unit": 37.9, "electronic_permittivity_tensor": [[3.08, -0.23, 0.23], [-0.23, 3.55, -0.7], [0.23, -0.7, 3.95]], "born_charges_e": [{"site": "Mn", "mean": 2.97, "tensor": [[2.53, 0.17, -0.17], [-1.07, 2.85, -0.26], [0.61, -0.35, 3.53]]}, {"site": "C1", "mean": 1.14, "tensor": [[0.2, 0.56, -0.96], [0.53, 0.76, -1.55], [-0.83, -1.38, 2.47]]}, {"site": "C2", "mean": 0.04, "tensor": [[0.12, -0.06, 0.29], [-0.09, 0.32, 0.08], [0.53, -0.04, -0.31]]}, {"site": "C3", "mean": -0.02, "tensor": [[-0.17, 0.36, -0.15], [0.23, 0.02, 0.07], [-0.39, 0.25, 0.09]]}, {"site": "C4", "mean": 0.04, "tensor": [[0.27, -0.27, -0.04], [-0.38, -0.37, -0.08], [0, -0.03, 0.21]]}, {"site": "C5", "mean": -0.04, "tensor": [[-0.22, 0.27, -0.25], [0.42, 0.15, 0.18], [-0.19, 0.06, -0.03]]}, {"site": "O1", "mean": -1.61, "tensor": [[-0.9, 0.22, -0.7], [0.19, -1.03, 0.65], [-0.66, 0.8, -2.89]]}, {"site": "O2", "mean": -1.61, "tensor": [[-1.07, 0.81, 0.02], [0.76, -2.89, 0.45], [-0.06, 0.46, -0.89]]}, {"site": "N1", "mean": 0.97, "tensor": [[0.25, -0.39, 0.59], [-0.23, 0.35, -0.7], [0.35, -1.18, 2.3]]}, {"site": "N2", "mean": -1.57, "tensor": [[-0.83, -0.44, 0.61], [-0.23, -1.37, 1.08], [0.42, 1.1, -2.51]]}, {"site": "N3", "mean": 0.99, "tensor": [[0.29, -0.74, 0.31], [-0.4, 2.43, -0.61], [0.19, -0.46, 0.25]]}, {"site": "H1", "mean": 0.3, "tensor": [[0.37, -0.1, 0.13], [-0.12, 0.26, -0.03], [0.2, -0.07, 0.29]]}, {"site": "H2", "mean": 0.27, "tensor": [[0.43, -0.18, -0.01], [-0.16, 0.25, 0.02], [-0.09, 0.06, 0.12]]}, {"site": "H3", "mean": 0.25, "tensor": [[0.25, 0.05, -0.12], [0.2, 0.24, -0.08], [-0.16, -0.01, 0.26]]}, {"site": "H4", "mean": 0.28, "tensor": [[0.28, 0.08, 0], [0.1, 0.27, -0.01], [-0.02, -0.01, 0.28]]}, {"site": "S", "mean": -0.92, "tensor": [[-0.53, -0.25, 0.37], [-0.29, -0.81, 0.67], [0.4, 0.63, -1.4]]}]}, "ground_state": {"method": "r²SCAN+rVV10", "program": "dft", "energy_above_hull_meV_per_atom": 455, "magnetic_order": "antiferromagnetic"}, "notes_on_the_results": {"notes": ["Light that passes straight through the layers has indices of 1.745 and 2.038, which differ by 0.293.", "Where the gap without exact exchange is narrow or closed, as it is here, HSE06's electronic permittivity can be far off.", "The remaining notes are on the crystal's structure and ground state.", "Its volume ends 5% smaller than in the measured structure from which it began. The calculation leaves out thermal and zero-point expansion."]}, "run_times": {"this_property": ["HSE06 single point (62 atoms, 18 k-points, spin-polarised): 2.3 min on 16 vCPUs (Intel Xeon).", "HSE06 DFPT permittivity and Born charges with their ground state (62 atoms, 18 k-points, further k-points of its own for the field's response, spin-polarised): 21 min on 32 vCPUs (Intel Xeon).", "Together these used 12 vCPU-hours."]}}